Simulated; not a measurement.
{"formula": "Y3Rh2In3", "space_group": "P-62m", "property": "optical response and colour of a metal", "method": {"name": "r²SCAN", "program": "dft", "known_error": "In our tests on 21 metals, its reflectance near 633 nm missed the measured one by 4 percentage points in the median, but by 19 to 28 in copper, TiN and AuAl₂, and in an earlier test by 38 in VN."}, "notes": ["The spectrum is that of independent particles, without local fields or spin–orbit coupling. The free electrons' damping isn't calculated, but taken as 0.1 eV. The transitions between bands are smeared by 0.1 eV, and their lifetimes, which would smooth peaks and dips, are left out.", "A reflectance is a flat surface's at normal incidence, and the colour is that of its mirror reflection in daylight. They and ε are means over polarisations. The film is free-standing and has that mean ε, and the sunlight is AM1.5G. The sphere is far smaller than the wavelength, and a value for a range is a mean over photon energy.", "The lowest plasmon is taken as the first energy at which ε₁ rises through zero with an ε₂ under 2, or under 5 if that zero is sharp. The strongest peak of energy loss can lie far higher. Over 8 eV ε₁ often grazes zero, so the plasmon can be many eV wide, and another zero could have counted. Its energy hasn't been tested against measurement."], "values": {"unscreened_plasma_energy_of_free_electrons_eV": 3.93, "least_unscreened_plasma_energy_over_polarisations_eV": 3.31, "polarisation_of_plasmon_and_onset": "along c", "lowest_plasmon_eV": 12.91, "interband_onset_eV": null, "reflectance_percent": {"450 nm": 47, "550 nm": 51, "633 nm": 59, "650 nm": 60}, "permittivity_at_633_nm": {"ε1": -6.3, "ε2": 14}, "interband_ε2": {"0.5 eV": 101, "0.75 eV": 65, "1 eV": 46, "1.25 eV": 32, "1.5 eV": 18, "2 eV": 14, "3 eV": 12, "5 eV": 6.5}, "plasmonic_quality_−ε1/ε2_at_633_nm": 0.44, "colour_CIELAB": {"L*": 78, "a*": 3, "b*": 6, "C*": 6}, "sunlight_absorbed_by_an_opaque_piece_percent": 37, "daylight_through_a_10_nm_film_percent": 32, "width_of_hyperbolic_range_eV": 0.0, "absorption_of_a_small_sphere_in_water_um2_per_um3": {"400 to 700 nm": 20, "700 to 1350 nm": 4.9}, "mean_interband_ε2_from_800_to_2500_nm": 49}, "structure": {"cell": {"a": 7.527, "c": 3.714}, "sites": [["Y", "3f", 0.4194, 0, 0], ["Rh", "2d", "1/3", "2/3", 0.5], ["In", "3g", 0.7637, 0, 0.5]], "relaxed_in": "r²SCAN", "starting_structure": "a calculated one from the Alexandria database"}, "ground_state": {"method": "r²SCAN", "program": "dft", "energy_above_hull_meV_per_atom": 42, "magnetic_order": "none"}, "notes_on_the_results": {"notes": ["The free electrons' plasma energy is 3.93 eV (3.3 across c and 4.9 along c). The plasmon is given for light polarised along c, where the crystal conducts best. That polarisation's ε₁ first rises through zero at 3.37 eV, but with an ε₂ of 9.6 that is too damped to count as a plasmon. The lowest zero that is sharp, or has little loss, is the plasmon at 12.91 eV.", "For light polarised along c, the ε₂ of the transitions between bands is already over 1 at 0.3 eV, the lowest energy that is looked at, so no onset is given. A clear window, in which it stays under 1 just above the plasmon, is looked for only where the plasmon lies under 5 eV.", "At 633 nm, depending on the polarisation, it reflects 58% across c and 62% along c, a contrast of 5 points by the unrounded values.", "The absorption of a small sphere of it in water has no strong, clear peak between 0.5 and 5 eV, but rises to 82 μm² per μm³ by 5 eV. The sphere's plasmon needs ε₁ near −3.5 and a small ε₂.", "From 3.37 eV to 3.55 eV, ε₁ is negative for one polarisation and positive for another, and that is the widest of several such stretches. But to count as hyperbolic it has to be larger in size than ε₂ in both, and no such range is 0.05 eV wide. Within that stretch it comes nearest at 3.48 eV, where ε is −2.8 + 13i across c and 0.41 + 10i along c."]}, "run_times": {"this_property": ["r²SCAN single point with independent-particle optics (8 atoms, 432 k-points, 133 bands, k·p interpolation between the k-points): 1.7 min on 4 vCPUs (AMD EPYC)."]}}